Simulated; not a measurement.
{"series": "A free film of a compound in the phase monoclinic (P2₁/c) with (011) faces, 8 layers of cations thick, at its crystal's own lattice, with 2 × (H2O taken up) on each face of the cell", "what_changes": "the compound", "about": "These values are gathered from the members' own records, and the series may have further members that aren't given here. A pair of members is compared in the methods that have both. The methods disagree on it if two put it in opposite orders, each by more than any stated margin, and it's otherwise too close to tell if one is within that margin. Signs are counted likewise. A percentage is null where the mean size is within the margin. Agreement between methods doesn't show that they're right.", "quantities": [{"quantity": "the mean surface energy of its two faces, against free H2O at 0 K, in J/m²", "methods_and_checks": ["Single points, in VASP unless another code is named, on r²SCAN+rVV10 structures that the learned potential PET-MAD searched, at 0 K with static nuclei. One-shot HSE06 is HSE06's energy and levels on r²SCAN+rVV10's orbitals, without self-consistency. r²SCAN+rVV10's adsorption energies of water, with no vibrations, against 10 heats measured on oxides' powders: 39% off on average (our mark is 25%), and 10 are too large in size; the changes between them are 59% off (mark 50%), and 26 of 33 go the right way. This missed our marks. r²SCAN+rVV10's adsorption energies of water and ammonia, with no vibrations, against 6 from thermal desorption off single faces of TiO2 and MgO: 24% off on average (our mark is 25%), and 5 are too large in size; the changes between them are 40% off (mark 50%), and 6 of 6 go the right way. This met our marks. r²SCAN+rVV10's surface energies with water, against 7 measured on powders: 62% off on average (our mark is 25%), and 0 are too large in size; the changes between them are 92% off (mark 50%), and 13 of 17 go the right way. This missed our marks. A search with twice the effort, from another seed, found a lower form, by over 0.02 J/m², in 3 of 34 films with an ending or moved ions that keep their phase. The largest gain was 0.09 J/m², or 8% of their mean surface energy. The records give the forms so found, but a film with no such start may have missed as much."], "members": [{"member": "HfO2", "r²SCAN+rVV10": 0.279, "r²SCAN": 0.153, "PBEsol": 0.159, "LDA": 0.077, "one-shot HSE06": 0.152}, {"member": "ZrO2", "r²SCAN+rVV10": 0.264, "r²SCAN": 0.149, "PBEsol": 0.155, "LDA": 0.081, "one-shot HSE06": 0.145}, {"member": "Hf0.5Zr0.5O2", "r²SCAN+rVV10": 0.269, "r²SCAN": 0.15, "PBEsol": 0.156, "LDA": 0.077, "one-shot HSE06": 0.148}], "agreement": {"margin": 0.02, "all methods": {"on_each_member's_sign": {"agree": 3, "disagree": 0}, "on_each_pair's_order": {"agree": 0, "disagree": 0, "too_close_to_tell": 3}}, "r²SCAN against r²SCAN+rVV10": {"on_each_member's_sign": {"agree": 3, "disagree": 0}, "on_each_pair's_order": {"agree": 0, "disagree": 0, "too_close_to_tell": 3}, "mean_difference": -0.12, "mean_absolute_difference_as_percent_of_the_mean_size": 44.3, "mean_absolute_difference_in_changes_between_members_as_percent_of_their_mean_size": null}, "PBEsol against r²SCAN+rVV10": {"on_each_member's_sign": {"agree": 3, "disagree": 0}, "on_each_pair's_order": {"agree": 0, "disagree": 0, "too_close_to_tell": 3}, "mean_difference": -0.114, "mean_absolute_difference_as_percent_of_the_mean_size": 42.1, "mean_absolute_difference_in_changes_between_members_as_percent_of_their_mean_size": null}, "LDA against r²SCAN+rVV10": {"on_each_member's_sign": {"agree": 3, "disagree": 0}, "on_each_pair's_order": {"agree": 0, "disagree": 0, "too_close_to_tell": 3}, "mean_difference": -0.192, "mean_absolute_difference_as_percent_of_the_mean_size": 71.1, "mean_absolute_difference_in_changes_between_members_as_percent_of_their_mean_size": null}, "one-shot HSE06 against r²SCAN+rVV10": {"on_each_member's_sign": {"agree": 3, "disagree": 0}, "on_each_pair's_order": {"agree": 0, "disagree": 0, "too_close_to_tell": 3}, "mean_difference": -0.122, "mean_absolute_difference_as_percent_of_the_mean_size": 45.2, "mean_absolute_difference_in_changes_between_members_as_percent_of_their_mean_size": null}}}, {"quantity": "the film's energy over the compound's usual crystal, against free H2O at 0 K, in meV per cation", "methods_and_checks": ["Single points, in VASP unless another code is named, on r²SCAN+rVV10 structures that the learned potential PET-MAD searched, at 0 K with static nuclei. One-shot HSE06 is HSE06's energy and levels on r²SCAN+rVV10's orbitals, without self-consistency. r²SCAN+rVV10's adsorption energies of water, with no vibrations, against 10 heats measured on oxides' powders: 39% off on average (our mark is 25%), and 10 are too large in size; the changes between them are 59% off (mark 50%), and 26 of 33 go the right way. This missed our marks. r²SCAN+rVV10's adsorption energies of water and ammonia, with no vibrations, against 6 from thermal desorption off single faces of TiO2 and MgO: 24% off on average (our mark is 25%), and 5 are too large in size; the changes between them are 40% off (mark 50%), and 6 of 6 go the right way. This met our marks. r²SCAN+rVV10's surface energies with water, against 7 measured on powders: 62% off on average (our mark is 25%), and 0 are too large in size; the changes between them are 92% off (mark 50%), and 13 of 17 go the right way. This missed our marks. A search with twice the effort, from another seed, found a lower form, by over 0.02 J/m², in 3 of 34 films with an ending or moved ions that keep their phase. The largest gain was 0.09 J/m², or 8% of their mean surface energy. The records give the forms so found, but a film with no such start may have missed as much."], "members": [{"member": "HfO2", "r²SCAN+rVV10": 81.0, "r²SCAN": 44.5, "PBEsol": 46.2, "LDA": 22.3, "one-shot HSE06": 44.2}, {"member": "ZrO2", "r²SCAN+rVV10": 78.0, "r²SCAN": 44.1, "PBEsol": 45.9, "LDA": 24.0, "one-shot HSE06": 43.0}, {"member": "Hf0.5Zr0.5O2", "r²SCAN+rVV10": 79.0, "r²SCAN": 43.9, "PBEsol": 45.7, "LDA": 22.5, "one-shot HSE06": 43.3}], "agreement": {"margin": 3.0, "all methods": {"on_each_member's_sign": {"agree": 3, "disagree": 0}, "on_each_pair's_order": {"agree": 0, "disagree": 0, "too_close_to_tell": 3}}, "r²SCAN against r²SCAN+rVV10": {"on_each_member's_sign": {"agree": 3, "disagree": 0}, "on_each_pair's_order": {"agree": 0, "disagree": 0, "too_close_to_tell": 3}, "mean_difference": -35.2, "mean_absolute_difference_as_percent_of_the_mean_size": 44.3, "mean_absolute_difference_in_changes_between_members_as_percent_of_their_mean_size": null}, "PBEsol against r²SCAN+rVV10": {"on_each_member's_sign": {"agree": 3, "disagree": 0}, "on_each_pair's_order": {"agree": 0, "disagree": 0, "too_close_to_tell": 3}, "mean_difference": -33.4, "mean_absolute_difference_as_percent_of_the_mean_size": 42.1, "mean_absolute_difference_in_changes_between_members_as_percent_of_their_mean_size": null}, "LDA against r²SCAN+rVV10": {"on_each_member's_sign": {"agree": 3, "disagree": 0}, "on_each_pair's_order": {"agree": 0, "disagree": 0, "too_close_to_tell": 3}, "mean_difference": -56.4, "mean_absolute_difference_as_percent_of_the_mean_size": 71.1, "mean_absolute_difference_in_changes_between_members_as_percent_of_their_mean_size": null}, "one-shot HSE06 against r²SCAN+rVV10": {"on_each_member's_sign": {"agree": 3, "disagree": 0}, "on_each_pair's_order": {"agree": 0, "disagree": 0, "too_close_to_tell": 3}, "mean_difference": -35.8, "mean_absolute_difference_as_percent_of_the_mean_size": 45.2, "mean_absolute_difference_in_changes_between_members_as_percent_of_their_mean_size": null}}}, {"quantity": "the film's gap, in eV", "methods_and_checks": ["Single points, in VASP unless another code is named, on r²SCAN+rVV10 structures that the learned potential PET-MAD searched, at 0 K with static nuclei. One-shot HSE06 is HSE06's energy and levels on r²SCAN+rVV10's orbitals, without self-consistency. The crystals' ionisation energies in HSE06, one-shot or self-consistent, against 9 from photoemission on oxides and GaN: 7% off on average (our mark is 10%), and 3 are too large in size; the changes between them are 71% off (mark 50%), and 24 of 27 go the right way. This missed our marks. A search with twice the effort, from another seed, found a lower form, by over 0.02 J/m², in 3 of 34 films with an ending or moved ions that keep their phase. The largest gain was 0.09 J/m², or 8% of their mean surface energy. The records give the forms so found, but a film with no such start may have missed as much. With hydrogen on the faces, the levels depend on which of several nearly tied arrangements is lowest. In 33 of our first 94 watered films with several forms, those within 0.1 eV of each other differed by over 0.5 eV in the vacuum's step, and by up to 1.9 eV, or 30% of an ionisation energy. One-shot gaps are wider than self-consistent ones by 10% in TiO2, 32% in CeO2, and within 5% of them in our other compounds that had both."], "members": [{"member": "HfO2", "r²SCAN+rVV10": 4.69, "one-shot HSE06": 5.9}, {"member": "ZrO2", "r²SCAN+rVV10": 4.29, "one-shot HSE06": 5.46}, {"member": "Hf0.5Zr0.5O2", "r²SCAN+rVV10": 4.39, "one-shot HSE06": 5.58}], "agreement": {"margin": 0.05, "one-shot HSE06 against r²SCAN+rVV10": {"on_each_member's_sign": {"agree": 3, "disagree": 0}, "on_each_pair's_order": {"agree": 3, "disagree": 0}, "mean_difference": 1.19, "mean_absolute_difference_as_percent_of_the_mean_size": 26.7, "mean_absolute_difference_in_changes_between_members_as_percent_of_their_mean_size": 10.0}}}, {"quantity": "the crystal's ionisation energy through the film's faces, as their mean, in eV", "methods_and_checks": ["Single points, in VASP unless another code is named, on r²SCAN+rVV10 structures that the learned potential PET-MAD searched, at 0 K with static nuclei. One-shot HSE06 is HSE06's energy and levels on r²SCAN+rVV10's orbitals, without self-consistency. The crystals' ionisation energies in HSE06, one-shot or self-consistent, against 9 from photoemission on oxides and GaN: 7% off on average (our mark is 10%), and 3 are too large in size; the changes between them are 71% off (mark 50%), and 24 of 27 go the right way. This missed our marks. A search with twice the effort, from another seed, found a lower form, by over 0.02 J/m², in 3 of 34 films with an ending or moved ions that keep their phase. The largest gain was 0.09 J/m², or 8% of their mean surface energy. The records give the forms so found, but a film with no such start may have missed as much. With hydrogen on the faces, the levels depend on which of several nearly tied arrangements is lowest. In 33 of our first 94 watered films with several forms, those within 0.1 eV of each other differed by over 0.5 eV in the vacuum's step, and by up to 1.9 eV, or 30% of an ionisation energy. One-shot gaps are wider than self-consistent ones by 10% in TiO2, 32% in CeO2, and within 5% of them in our other compounds that had both."], "members": [{"member": "HfO2", "r²SCAN+rVV10": 6.78, "one-shot HSE06": 7.52}, {"member": "ZrO2", "r²SCAN+rVV10": 6.73, "one-shot HSE06": 7.46}, {"member": "Hf0.5Zr0.5O2", "r²SCAN+rVV10": 6.77, "one-shot HSE06": 7.5}], "agreement": {"margin": 0.05, "one-shot HSE06 against r²SCAN+rVV10": {"on_each_member's_sign": {"agree": 3, "disagree": 0}, "on_each_pair's_order": {"agree": 0, "disagree": 0, "too_close_to_tell": 3}, "mean_difference": 0.733, "mean_absolute_difference_as_percent_of_the_mean_size": 10.8, "mean_absolute_difference_in_changes_between_members_as_percent_of_their_mean_size": null}}}, {"quantity": "the energy of the change from the bare film, against free H2O at 0 K, in eV for each (H2O taken up)", "methods_and_checks": ["Single points, in VASP unless another code is named, on r²SCAN+rVV10 structures that the learned potential PET-MAD searched, at 0 K with static nuclei. One-shot HSE06 is HSE06's energy and levels on r²SCAN+rVV10's orbitals, without self-consistency. r²SCAN+rVV10's adsorption energies of water, with no vibrations, against 10 heats measured on oxides' powders: 39% off on average (our mark is 25%), and 10 are too large in size; the changes between them are 59% off (mark 50%), and 26 of 33 go the right way. This missed our marks. r²SCAN+rVV10's adsorption energies of water and ammonia, with no vibrations, against 6 from thermal desorption off single faces of TiO2 and MgO: 24% off on average (our mark is 25%), and 5 are too large in size; the changes between them are 40% off (mark 50%), and 6 of 6 go the right way. This met our marks. r²SCAN+rVV10's surface energies with water, against 7 measured on powders: 62% off on average (our mark is 25%), and 0 are too large in size; the changes between them are 92% off (mark 50%), and 13 of 17 go the right way. This missed our marks. A search with twice the effort, from another seed, found a lower form, by over 0.02 J/m², in 3 of 34 films with an ending or moved ions that keep their phase. The largest gain was 0.09 J/m², or 8% of their mean surface energy. The records give the forms so found, but a film with no such start may have missed as much."], "members": [{"member": "HfO2", "r²SCAN+rVV10": -1.983, "r²SCAN": -1.86, "PBEsol": -1.716, "LDA": -2.042, "one-shot HSE06": -1.701}, {"member": "ZrO2", "r²SCAN+rVV10": -1.821, "r²SCAN": -1.705, "PBEsol": -1.58, "LDA": -1.904, "one-shot HSE06": -1.587}, {"member": "Hf0.5Zr0.5O2", "r²SCAN+rVV10": -1.899, "r²SCAN": -1.779, "PBEsol": -1.646, "LDA": -1.971, "one-shot HSE06": -1.642}], "agreement": {"margin": 0.03, "all methods": {"on_each_member's_sign": {"agree": 3, "disagree": 0}, "on_each_pair's_order": {"agree": 3, "disagree": 0}}, "r²SCAN against r²SCAN+rVV10": {"on_each_member's_sign": {"agree": 3, "disagree": 0}, "on_each_pair's_order": {"agree": 3, "disagree": 0}, "mean_difference": 0.12, "mean_absolute_difference_as_percent_of_the_mean_size": 6.3, "mean_absolute_difference_in_changes_between_members_as_percent_of_their_mean_size": 4.3}, "PBEsol against r²SCAN+rVV10": {"on_each_member's_sign": {"agree": 3, "disagree": 0}, "on_each_pair's_order": {"agree": 3, "disagree": 0}, "mean_difference": 0.254, "mean_absolute_difference_as_percent_of_the_mean_size": 13.3, "mean_absolute_difference_in_changes_between_members_as_percent_of_their_mean_size": 16.0}, "LDA against r²SCAN+rVV10": {"on_each_member's_sign": {"agree": 3, "disagree": 0}, "on_each_pair's_order": {"agree": 3, "disagree": 0}, "mean_difference": -0.0713, "mean_absolute_difference_as_percent_of_the_mean_size": 3.8, "mean_absolute_difference_in_changes_between_members_as_percent_of_their_mean_size": 14.8}, "one-shot HSE06 against r²SCAN+rVV10": {"on_each_member's_sign": {"agree": 3, "disagree": 0}, "on_each_pair's_order": {"agree": 3, "disagree": 0}, "mean_difference": 0.258, "mean_absolute_difference_as_percent_of_the_mean_size": 13.6, "mean_absolute_difference_in_changes_between_members_as_percent_of_their_mean_size": 29.6}}}, {"quantity": "the mean surface stress, in N/m", "methods_and_checks": ["Single points, in VASP unless another code is named, on r²SCAN+rVV10 structures that the learned potential PET-MAD searched, at 0 K with static nuclei. One-shot HSE06 is HSE06's energy and levels on r²SCAN+rVV10's orbitals, without self-consistency. It hasn't been checked against measurements. A search with twice the effort, from another seed, found a lower form, by over 0.02 J/m², in 3 of 34 films with an ending or moved ions that keep their phase. The largest gain was 0.09 J/m², or 8% of their mean surface energy. The records give the forms so found, but a film with no such start may have missed as much."], "members": [{"member": "HfO2", "r²SCAN+rVV10": -0.69}, {"member": "ZrO2", "r²SCAN+rVV10": -0.66}, {"member": "Hf0.5Zr0.5O2", "r²SCAN+rVV10": -0.69}]}]}